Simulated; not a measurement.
{"formula": "Na2UW2O10", "space_group": "P-1", "property": "elastic stiffness", "method": {"name": "r²SCAN, from the stresses under strains of about 1% with the atoms relaxed, at 0 K", "program": "dft", "known_error": "In our tests of r²SCAN on semiconductors and insulators without moments, the bulk modulus was typically 6% from the measured one (167 crystals), and the shear modulus 4%, mostly too high (57)."}, "notes": ["The constants are the independent ones, in Voigt's notation, with x along a and y in the plane of a and b.", "The first three moduli are a polycrystal's, as Hill's means of Reuss's and Voigt's bounds, and they give the sound speeds and the Debye temperature. The hydrostatic bulk modulus is a single crystal's, in the limit of zero pressure. The minimum conductivity is Cahill's estimate of what vibrations alone would carry in the same solid fully disordered, at high temperature, and isn't the crystal's.", "An elastically stable crystal can still have unstable vibrations.", "The values leave out spin–orbit coupling.", "The remaining notes are on the crystal's structure and ground state.", "Where empty 5f levels set the gap, that in r²SCAN can be far narrower than a hybrid functional's, and we haven't tested it against measurement.", "With spin–orbit coupling a gap in r²SCAN is usually too narrow, so it needn't be nearer the real one than the gap without."], "caution": "Some of these results are doubtful; see the notes after them.", "structure": {"cell": {"a": 6.654, "b": 7.554, "c": 8.495, "alpha": 89.95, "beta": 86.31, "gamma": 73.35}, "sites": [["Na", "2i", 0.0888, 0.1058, 0.2991], ["Na", "2i", 0.1029, 0.5944, 0.3038], ["U", "2i", 0.4944, 0.2506, 0.52], ["W", "2i", 0.3322, 0.0449, 0.8639], ["W", "2i", 0.3348, 0.5427, 0.8629], ["O", "2i", 0.0716, 0.1237, 0.8169], ["O", "2i", 0.0762, 0.593, 0.811], ["O", "2i", 0.2094, 0.322, 0.4994], ["O", "2i", 0.2187, 0.8222, 0.467], ["O", "2i", 0.3241, 0.0686, 0.0746], ["O", "2i", 0.3249, 0.5186, 0.0732], ["O", "2i", 0.3437, 0.7904, 0.8597], ["O", "2i", 0.4028, 0.2746, 0.8152], ["O", "2i", 0.4845, 0.9848, 0.6505], ["O", "2i", 0.4895, 0.5219, 0.6504]], "relaxed_in": "r²SCAN", "starting_structure": "a measured one from the Crystallography Open Database"}, "values": {"bulk_modulus_GPa": 60.1, "shear_modulus_GPa": 34.5, "young_modulus_GPa": 87.0, "poisson_ratio": 0.26, "elastically_stable": true, "elastic_constants_GPa": {"C11": 61.6, "C12": 46.5, "C13": 35.5, "C22": 184, "C23": 63.9, "C33": 131, "C44": 47.0, "C55": 29.5, "C66": 38.5, "C14": -1.6, "C15": 11.4, "C16": 12.7, "C24": 1.5, "C25": 10.2, "C26": 37.9, "C34": -4.0, "C35": 11.8, "C36": 8.6, "C45": 5.5, "C46": 3.9, "C56": 0.3}, "density_g_per_cm3": 6.6, "hydrostatic_bulk_modulus_GPa": 45.9, "bulk_modulus_bounds_GPa": [45.9, 74.3], "shear_modulus_bounds_GPa": [30.7, 38.4], "universal_anisotropy_index": 1.9, "bulk_over_shear_modulus": 1.74, "young_moduli_along_x_y_z_GPa": [43.7, 115, 99.5], "linear_compressibilities_along_x_y_z_per_TPa": [15.8, 2.44, 3.59], "longitudinal_sound_speed_km_per_s": 4.01, "transverse_sound_speed_km_per_s": 2.29, "mean_sound_speed_km_per_s": 2.54, "debye_temperature_K": 317, "minimum_lattice_thermal_conductivity_W_per_m_K": 0.84}, "ground_state": {"method": "r²SCAN", "program": "dft", "energy_above_hull_meV_per_atom": 0, "magnetic_order": "none"}, "notes_on_the_results": {"notes": ["The crystal is so anisotropic that its polycrystal's bulk modulus, and what follows from that, is only a rough guide."]}, "run_times": {"this_property": ["r²SCAN relaxation in a fixed cell for the elastic constants, 13 runs (30 atoms, 48 k-points): from 32 s (5 steps) to 67 s (10 steps) on 16 vCPUs (AMD EPYC), summing to 10 min."]}}